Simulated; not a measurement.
{"step": "AlH3* + ScCl3* → AlH3Cl* + ScCl2*", "face": "Al₃Sc(111)", "about": "Part of a network of reactions for the thermal atomic layer deposition of Al3Sc on itself. The slab was cut from the crystal at rev-vdW-DF2's lattice (a = 4.094 Å), and is 7.3 Å thick, with its lowest 50% of atoms held and Al and Sc outermost. In rev-vdW-DF2 it had the lowest surface energy of 9 endings of 5 low-index faces that aren't polar, each in its smallest cell, at chemical potentials midway between those of the film's equilibria with its two neighbouring solids. In rev-vdW-DF2's tests of this slab with Cl, CO and an adatom, a finer k-mesh than the energies' moved an energy of adsorption by up to 0.03 eV (2.3%), a wider cell (where the site was the same) by 0.04 eV (2.8%), and more held layers by 0.11 eV (7.6%), where the percentages are of those energies' mean size.", "method": "Plane-wave PAW DFT in our DFT code. rev-vdW-DF2 made the structures and vibrations, from starts that learned potentials proposed, and r²SCAN+rVV10, optB88-vdW and RPBE are single points on those structures. optB88-vdW is close kin to rev-vdW-DF2, so their agreement shows little, and RPBE has no dispersion, so it binds large fragments too weakly. A star marks what is adsorbed. Each fragment is alone in its cell on a clean face, where a film that grows is crowded and rough. Energies are electronic, with no zero-point energy unless they say so. The slab is Al48Sc16, with its lowest 32 atoms held, in a cell of 1.16 nm² by 25 Å, with a dipole correction. Its k-mesh is 2×2 shifted for structures and 3×3 shifted for energies, which are extrapolated from a Gaussian smearing of 0.2 eV. Each energy had a search for lower electronic states. rev-vdW-DF2's also tested for a magnet, and the other methods have spin only where it found one. Wavenumbers are with the slab held still, so by the reduced mass the stretch of a bond to one of its atoms is too low, by up to about half where that atom is much the lighter. Reactants and products are each at their lowest found, and apart, from runs that aren't among those timed here. For a metal complex that any cycle doses, a whole silane, H2, O2, O3 and N2O, that is only among the forms in which it lands from the gas. Atoms count as bonded within 1.22 times the sum of their covalent radii plus 0.1 Å, and hollows of different stacking aren't told apart.", "search": "The learned potential PET-MAD began 18 scans and 40 guesses with the bonds half made, and refined the lowest, which it also tried at 24 other places. Another learned potential climbed from 32 copies of the lowest tops. DFT tried 1 of the lowest paths, and a lower one may exist. Moves between sites and conformers are taken to be faster than the step. One calculator jumped between all these structures, which is the likely cause of any warning on its trajectory's energy.", "known_errors": ["Against 15 barriers of small molecules on Ru, Rh, Ir and NiAl, derived from measurements (three are those of functionals that match molecular beams, one of them RPBE), the mean absolute error was 0.41 eV (46% of the mean size) in rev-vdW-DF2, 0.50 (55%) in r²SCAN+rVV10, 0.35 (39%) in optB88-vdW and 0.16 (18%) in RPBE. On average rev-vdW-DF2 put the 7 from the gas 0.56 eV (77%) too low, the 5 splittings on the surface 0.29 eV (31%) too low and the 3 recombinations 0.28 eV (22%) too high. In rev-vdW-DF2, 29 differences between them of over 0.2 eV (0.87 on average) were 58% off, and 86% had the right sign. So rev-vdW-DF2 missed our pass mark (0.2 eV and 25%, with differences under 50% off and 85% right in sign). RPBE met it. Trends between faces are barely tested. No measured case had a halogen, a precursor or a large ligand, or was on Mo or a silicide.", "In all 26 whole reactions that were checked against tabulated enthalpies (of metal halides, carbonyls and RuO₄), all four methods put the way from the gaseous precursor to the film too far uphill, by a mean 1.6 to 1.9 eV a molecule (47% to 57% of the mean size). Their spread doesn't show this error, and how it's shared among the steps is unknown.", "A random 162 steps were searched again on PET-MAD alone, about three times as hard and from another seed. In rev-vdW-DF2 its top was over 0.1 eV lower (about 14% of a typical barrier) in 24, and that much higher in 11. Only 10 of the lower ones were converged saddles that lead to the products, and those were at most 0.5 eV lower.", "As a test of the program alone, VASP made r²SCAN+rVV10 single points on the same structures for 1099 steps of smaller fragments without spin. Its barriers differed from our DFT code's by a mean 0.004 eV (0.6% of their mean size), and by at most 0.03."], "outcome": "The top is a saddle that was converged on DFT's forces, with a negative curvature along its mode. DFT relaxations from its two sides gave the structures before and after it. Those could stop at 0.05 eV/Å, so either may be a shelf and no true minimum. It's the highest point of a path of several stages, not all of which DFT followed.", "top_above_the_reactants_eV": {"rev-vdW-DF2": 0.62, "r²SCAN+rVV10": 0.61, "optB88-vdW": 0.64, "RPBE": 0.67, "range": "0.06 eV, 9% of their mean size (0.03 eV without RPBE)"}, "reaction_energy_eV": {"rev-vdW-DF2": 1.06, "r²SCAN+rVV10": 1.12, "optB88-vdW": 1.02, "RPBE": 0.9, "range": "0.22 eV, 21% of their mean size (0.10 eV without RPBE)", "signs": "agree"}, "rates": {"about": "By transition-state theory, at kT/h over the highest in free energy of the top and the two sides, with no tunnelling, diffusion or count of equivalent paths. Where two fragments meet, a constant is per site, and is to be multiplied by both coverages. The adsorbate's atoms vibrate harmonically on a rigid slab, with imaginary modes and those under 50 cm⁻¹ raised to that, which understates the entropy of what is loosely bound.", "°C": [200, 300, 400], "forward": {"rev-vdW-DF2_zero_point_change_to_the_top_eV": 0.04, "rev-vdW-DF2_prefactor_over_the_top_at_300_°C_per_s": "2.0e+12", "log10_rate_constant_per_s": {"rev-vdW-DF2": [1.9, 4.0, 5.5], "r²SCAN+rVV10": [1.2, 3.4, 5.0], "optB88-vdW": [2.2, 4.3, 5.7], "RPBE": [3.5, 5.3, 6.6], "range": [2.3, 1.9, 1.6], "range_without_RPBE": [1.0, 0.9, 0.7]}}, "backward": "In every method its free energy only falls, so it's at the theory's ceiling of kT/h, about 1e13 per s."}, "in_rev-vdW-DF2": {"apart": {"AlH3*": "Al to 2 Al and 1 Sc; H to 1 Sc; H to 1 Al and 1 Sc", "ScCl3*": "Sc to 3 Al; Cl to 1 Sc (×3)", "AlH3Cl*": "Al to 1 Sc; H to 1 Sc; H to 1 Al and 1 Sc", "ScCl2*": "Sc to 3 Al and 2 Sc; Cl to 1 Sc (×2)"}, "along_the_path": {"before": {"eV_against_the_top_on_the_structures_mesh": -0.14, "parting_Sc5–Cl8_Å": 2.58, "forming_Al1–Cl8_Å": 3.75, "bonded": "Al to 3 Al; H to 1 Al; Sc to 3 Al; Cl to 1 Sc (×3)"}, "top": {"eV_against_the_top_on_the_structures_mesh": 0.0, "parting_Sc5–Cl8_Å": 2.63, "forming_Al1–Cl8_Å": 2.76, "bonded": "Al to 3 Al and 1 Sc; H to 1 Al and 1 Sc; Sc to 3 Al; Cl to 1 Sc (×3)"}, "after": {"eV_against_the_top_on_the_structures_mesh": -0.05, "parting_Sc5–Cl8_Å": 2.87, "forming_Al1–Cl8_Å": 2.35, "bonded": "Al to 2 Al and 1 Sc; H to 1 Al and 1 Sc; Sc to 3 Al; Cl to 1 Sc (×3)"}}, "at_the_top": {"bonds_to_the_slab_Å": {"Al1–Al(s)": [2.76, 3.01, 3.08], "Al1–Sc(s)": [3.38], "H3–Al(s)": [1.75], "H3–Sc(s)": [2.09], "Sc5–Al(s)": [2.88, 2.9, 2.92], "Cl6–Sc(s)": [2.61], "Cl7–Sc(s)": [2.57], "Cl8–Sc(s)": [2.67]}, "own_bonds_Å": {"Al1–H2": 1.68, "Al1–H3": 1.89, "Al1–H4": 1.59, "Al1–Sc5": 2.93, "H2–Sc5": 1.96, "Sc5–Cl6": 2.49, "Sc5–Cl7": 2.6, "Al1–Cl8": 2.76, "Sc5–Cl8": 2.63}, "bader_charge_e": -1.16, "bader_charges_e": {"Al1": 1.71, "H2": -0.71, "H3": -0.86, "H4": -0.68, "Sc5": 1.57, "Cl6": -0.72, "Cl7": -0.72, "Cl8": -0.75}, "work_function_eV": {"clean": 4.43, "with_it": 4.79}, "d_band_centre_of_the_bonded_atoms_when_clean_eV": 1.95, "largest_move_of_a_slab_atom_Å": 0.36, "wavenumbers_cm-1": "88i 58 63 71 81 115 141 151 160 179 182 187 227 236 299 370 491 631 721 998 1143 1287 1544 1855", "structure_Å": "Al1 0.00 0.00 2.18; H2 0.70 -1.23 3.07; H3 -1.54 0.44 1.18; H4 -0.23 1.19 3.20; Sc5 0.41 -2.90 2.09; Cl6 0.30 -5.33 2.60; Cl7 2.97 -2.48 2.32; Cl8 -1.95 -1.89 2.66; Sc(s) -2.44 -1.14 0.14; Al(s) 0.40 -1.21 -0.28; Al(s) -1.15 1.47 -0.18; Al(s) 1.75 1.34 0.02; Al(s) 1.75 -3.69 -0.34; Al(s) -1.13 -3.65 -0.27; Sc(s) 0.31 -6.09 0.11; Sc(s) 3.22 -1.23 0.08"}}, "notes": ["In rev-vdW-DF2, r²SCAN+rVV10, optB88-vdW, RPBE the top lies below the reactants or the products, so the barrier is only the rise to the higher of those."], "run_times": ["a search for a fragment's poses with the learned potential PET-MAD (68 atoms): 111 s on 16 vCPUs (AMD EPYC).", "a search for a step's saddles with the learned potential PET-MAD (72 atoms): 1,186 s on 16 vCPUs (AMD EPYC).", "rev-vdW-DF2 search for a saddle and its ends in our DFT code, with the learned potential PET-MAD choosing the steps (72 atoms): 976 s on 16 vCPUs (AMD EPYC).", "rev-vdW-DF2 relaxation of a slab in our DFT code (64 atoms): 17 s on 16 vCPUs (AMD EPYC).", "rev-vdW-DF2 single point on a slab in our DFT code, with a search for lower electronic states, 3 runs (64 to 72 atoms): 14 to 176 s each on 16 vCPUs (AMD EPYC).", "r²SCAN+rVV10 single point on a slab in our DFT code, with a search for lower electronic states, 2 runs (64 to 72 atoms): 59 to 127 s each on 16 vCPUs (AMD EPYC).", "optB88-vdW single point on a slab in our DFT code, with a search for lower electronic states, 2 runs (64 to 72 atoms): 22 to 23 s each on 16 vCPUs (AMD EPYC).", "RPBE single point on a slab in our DFT code, with a search for lower electronic states, 2 runs (64 to 72 atoms): 12 to 30 s each on 16 vCPUs (AMD EPYC).", "searches for saddles and their ends with a learned potential, and not DFT (72 atoms): 7 s on one shared H100.", "rev-vdW-DF2 force constants of an adsorbate by finite differences in our DFT code, 2 runs (72 atoms): 283 to 377 s each on 16 vCPUs (AMD EPYC, Intel Xeon)."]}